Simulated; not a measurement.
{"formula": "Cs2PtPo2", "space_group": "Immm", "property": "spin–orbit splittings at the band edges", "method": {"name": "r²SCAN with spin–orbit coupling", "program": "dft", "known_error": "In our tests on 11 semiconductors with no atom heavier than tellurium, r²SCAN's split-off energies were typically 5% under the measured ones (in Carrier and Wei, arXiv:cond-mat/0403409), while its gaps are usually too narrow, and its spin splittings have had only one test against measurement (Sakano et al., arXiv:1205.3005)."}, "notes": ["The bands, and so the gap, were made self-consistent with spin–orbit coupling, with no atom moved.", "The crystal has an inversion, which with time reversal keeps every level twofold, so no band's spins are split.", "Coordinates of k are in the reciprocal axes of the conventional cell.", "The remaining notes are on the crystal's structure and ground state.", "Nearly all the compounds of Po from which the hull is built are copies of like elements' compounds, so a missing competing phase is likelier than usual.", "Without spin–orbit coupling, the gap in r²SCAN+rVV10 of a compound of Pb, Bi or Po can be far wider than the real one, as it is in PbTe and Bi₂Te₃.", "With spin–orbit coupling a gap in r²SCAN+rVV10 is usually too narrow, so it needn't be nearer the real one than the gap without."], "caution": "Some of these results are doubtful; see the notes after them.", "values": {"r²SCAN_gap_without_the_coupling_eV": 0.85, "r²SCAN_gap_with_the_coupling_eV": 0.51, "valence_top_at": "Γ", "conduction_bottom_at": "near k = (0.27, 0.51, 0)", "valence_spin_splitting_meV": 0, "valence_spin_splitting_coefficient_α_eV_Å": 0, "conduction_spin_splitting_meV": 0, "conduction_spin_splitting_coefficient_α_eV_Å": 0}, "structure": {"cell": {"a": 4.123, "b": 8.446, "c": 11.445}, "sites": [["Cs", "4i", 0, 0, 0.294], ["Pt", "2b", 0, 0.5, 0.5], ["Po", "4g", 0, 0.2146, 0]], "relaxed_in": "r²SCAN+rVV10", "starting_structure": "a calculated one, made by putting other elements into a structure from the Materials Project or the Crystallography Open Database, with its cell estimated from like compounds, by learned potentials and a fit to DFT's volumes"}, "ground_state": {"method": "r²SCAN+rVV10", "program": "dft", "energy_above_hull_meV_per_atom": 0, "magnetic_order": "none"}, "notes_on_the_results": {"notes": ["In so narrow a gap the coupling may have inverted the bands, which this calculation doesn't check.", "Without the coupling, the valence edge at Γ has three levels within 666 meV. With it, the second pair of levels there lies 358 meV lower than the first, and the third 1.20 eV lower. The closest fit to one threefold level has a split-off energy of 893 meV. That doesn't count as a value, since levels so far apart may be unrelated, and fit by chance.", "Without the coupling, the conduction edge isn't a threefold level that lies clear of the other bands, so it gets no split-off energy."]}, "run_times": {"this_property": ["r²SCAN single point, 2 runs (5 atoms): 12 s (48 k-points) and 21 s (288 k-points) on 4 vCPUs (Intel Xeon).", "r²SCAN single point with band energies, 3 runs (5 atoms, 135 k-points): from 16 s (bands at 15 k-points) to 38 s (bands at 115 k-points) on 4 vCPUs (Intel Xeon), summing to 80 s.", "r²SCAN+SOC single point with band energies (5 atoms, 80 k-points, with a search for the band edges over many further k-points): 65 s on 16 vCPUs (AMD EPYC).", "Together these used 25 vCPU-minutes."]}}